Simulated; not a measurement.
{"formula": "BaNb4O6", "space_group": "P4/mmm", "property": "lattice thermal conductivity", "of": {"temperature_K": 300}, "method": {"name": "the phonons' Boltzmann equation with three-phonon, four-phonon and isotope scattering but none by electrons, and wave-like tunnelling between branches, on forces from r²SCAN", "program": "The DFT code, phono3py 4.13 and FourPhonon 1.3, with our own scripts for the force constants", "known_error": "In our test on six metals, against the lattice's part in published calculations that have the electrons' scattering, three came within 15% and three were about 2 to 4 times too high, and four carbides and nitrides that we checked for their high values were 4 to 9 times too high."}, "notes": ["The crystal is taken as perfectly ordered, and any mixing of its elements on one kind of site, as in a solid solution, would usually lower the conductivity, and greatly if their masses differ widely.", "The conductivity is a mean over directions, for the perfect lattice as it is at 0 K, whether or not that survives to this temperature.", "The force constants were fitted to the forces in 80 randomly displaced supercells, without the long-range forces of Born charges, which need a gap.", "In r²SCAN the crystal has no gap, or one of under 0.1 eV. Heat that electrons carry, which is most of a good metal's, is left out, and so is their scattering of phonons. In our test, InAs, InSb and black phosphorus, whose calculated gaps are under 0.1 eV, came within 13% of their measured conductivities. Cu, TiC and θ-TaN came within 15% of the lattice's part in published calculations that have that scattering, but W was 4 times as high. Al was about 2 to 3.5 times as high as published even without it.", "The strongest bonds set the cubic forces' share, which says little of a loosely held atom.", "The carriers' medians are weighted by the heat that each mode carries, and that of the free path needn't be the product of the other two. These medians follow whichever modes still carry the heat, so more scattering can raise them.", "The carriers' speed along a direction is only its part that way, and the figures that name no direction are of the mean.", "Branches are counted from the lowest at each wavevector.", "The phonons' mesh has 847 wavevectors, and a listed mode's share of the heat is that of all its equivalent wavevectors together. The modes nearest Γ also stand for the longer waves that the mesh misses, so their shares, and those of the lowest frequencies, depend on the mesh.", "Tunnelling between branches is in the conductivity, and is left out of the shares of the heat and of the medians. Tunnelling isn't calculated again for any figure in grains, with one isotope or without four-phonon scattering.", "The grains' walls are taken to scatter every phonon.", "The heat capacity and the diffusivity too are the vibrations' alone.", "The supercells' electrons are smeared by 0.2 eV, which weakens any anomaly that comes from the Fermi surface.", "Wavevectors q are in the reciprocal axes of the conventional cell."], "values": {"conductivity_W_per_m_K": 11, "conductivity_by_axis_W_per_m_K": {"a": 14, "b": 14, "c": 6.8}, "isotopically_pure_conductivity_W_per_m_K": 11, "conductivity_in_100_nm_grains_W_per_m_K": 7.9, "lattice_thermal_diffusivity_mm2_per_s": 4.4, "isochoric_heat_capacity_MJ_per_m3_K": 2.55, "heat_carriers": {"median_free_path_nm": 23, "median_speed_km_per_s": 3.0, "median_lifetime_ps": 8.7, "percent_of_heat_capacity_that_carries_half_the_heat": 2.8}, "heat_carriers_along_the_best_direction": {"median_speed_km_per_s": 2.4, "median_lifetime_ps": 7.9, "percent_of_heat_capacity_that_carries_half_the_heat": 2.1}, "heat_carriers_along_the_worst_direction": {"median_speed_km_per_s": 2.2, "median_lifetime_ps": 19, "percent_of_heat_capacity_that_carries_half_the_heat": 0.39}, "frequency_below_which_heat_is_carried_cm-1": {"50%": 123, "90%": 307}, "percent_of_heat_by_frequency_cm-1": {"0 to 100": 44, "100 to 200": 28, "200 to 300": 17, "300 to 400": 3, "400 to 500": 1, "500 to 600": 6, "over 600": 1}, "percent_of_heat_by_branch": {"1": 16, "2": 16, "3": 11, "4": 6, "5": 7, "6": 7, "7 to 33": 37}, "modes_that_carry_the_most_heat": [{"branch": 2, "at": "q = (1/11, 0, 0)", "equivalent_wavevectors": 4, "frequency_cm-1": 29, "speed_km_per_s": 3.9, "lifetime_ps": 95, "percent_of_heat": 3.6}, {"branch": 3, "at": "q = (1/11, 0, 1/7)", "equivalent_wavevectors": 8, "frequency_cm-1": 64, "speed_km_per_s": 6.0, "lifetime_ps": 21, "percent_of_heat": 2.9}, {"branch": 1, "at": "q = (1/11, 0, 1/7)", "equivalent_wavevectors": 8, "frequency_cm-1": 36, "speed_km_per_s": 3.8, "lifetime_ps": 49, "percent_of_heat": 2.7}, {"branch": 3, "at": "q = (1/11, 0, 0)", "equivalent_wavevectors": 4, "frequency_cm-1": 55, "speed_km_per_s": 6.6, "lifetime_ps": 24, "percent_of_heat": 2.6}, {"branch": 1, "at": "q = (1/11, 0, 0)", "equivalent_wavevectors": 4, "frequency_cm-1": 27, "speed_km_per_s": 3.7, "lifetime_ps": 58, "percent_of_heat": 2.0}, {"branch": 2, "at": "q = (1/11, 0, 1/7)", "equivalent_wavevectors": 8, "frequency_cm-1": 37, "speed_km_per_s": 3.7, "lifetime_ps": 36, "percent_of_heat": 1.9}, {"branch": 3, "at": "q = (0, 0, 1/7)", "equivalent_wavevectors": 2, "frequency_cm-1": 37, "speed_km_per_s": 6.2, "lifetime_ps": 42, "percent_of_heat": 1.5}, {"branch": 1, "at": "q = (1/11, 1/11, 0)", "equivalent_wavevectors": 4, "frequency_cm-1": 38, "speed_km_per_s": 3.6, "lifetime_ps": 50, "percent_of_heat": 1.4}], "heat_capacity_weighted_anharmonic_linewidth_percent_of_frequency": 0.77, "cubic_forces_at_classical_thermal_displacements_percent_of_harmonic": 14, "four_phonon_percent_of_heat_carrying_phonons_scattering": 8, "tunnelling_percent_of_conductivity": 2}, "structure": {"cell": {"a": 4.192, "c": 8.215}, "sites": [["Ba", "1a", 0, 0, 0], ["Nb", "2e", 0, 0.5, 0.5], ["Nb", "2h", 0.5, 0.5, 0.2536], ["O", "1b", 0, 0, 0.5], ["O", "1c", 0.5, 0.5, 0], ["O", "4i", 0, 0.5, 0.243]], "relaxed_in": "r²SCAN", "starting_structure": "a calculated one from the Materials Project"}, "ground_state": {"method": "r²SCAN", "program": "dft", "energy_above_hull_meV_per_atom": 0, "magnetic_order": "none"}, "notes_on_the_results": {"notes": ["The conductivity would be 10% higher without four-phonon scattering, and 1% lower in the relaxation-time approximation.", "Our own correction for the longest sound waves, which phono3py's mesh samples poorly, gives 10% of the conductivity.", "A separate calculation of its harmonic spectrum, by frozen waves, found no imaginary mode at its own wavevectors."]}, "run_times": {"this_property": ["Drawing of randomly displaced supercells: 1 s on 4 vCPUs (Intel Xeon).", "r²SCAN single point, 84 runs: from 10 s (33 atoms, 45 k-points) to 92 s (55 atoms, 36 k-points) on 16 vCPUs, summing to 44 min.", "phono3py and FourPhonon, phonon Boltzmann transport with three-phonon scattering and randomly sampled four-phonon processes, after a fit of force constants to given forces (11 atoms, 847 three-phonon q-points): 2.3 min on 16 vCPUs (Intel Xeon).", "Together these used 12 vCPU-hours."]}}